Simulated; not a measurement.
{"formula": "Sc5RhZn4", "space_group": "P4/mmm", "property": "Bader charges", "method": {"name": "r²SCAN, with Bader's analysis of the density", "program": "our DFT code", "known_error": "In our tests on over 100 crystals, our DFT code's and VASP's mean charges of an element differed by 0.01 e in the median, and by about 0.3 e at most, in perchlorates, where our DFT code's match a calculation with all the electrons."}, "notes": ["Sites are numbered by element in the order of the structure's list, and are given only where an element's atoms differ by 0.05 e or more.", "A Bader charge is not an oxidation state: in a salt it's usually smaller, and in an alloy it also counts how the atoms share the space.", "Our own script averages the atoms' charges, and gives any maximum of the density on a bond between two like atoms of a non-metal or metalloid to those atoms.", "Electrons between the atoms, as in an electride, count as an atom's unless the density has a maximum there."], "values": {"mean_charges_e": {"Sc": 1.48, "Rh": -1.83, "Zn": -1.39}, "charges_of_unlike_sites_e": {"Sc1": 1.45, "Sc2": 1.45, "Sc3": 1.53, "Zn1": -1.44, "Zn2": -1.34}, "mean_basin_volumes_Å3": {"Sc": 11.8, "Rh": 25.4, "Zn": 24.1}}, "structure": {"cell": {"a": 3.298, "c": 16.616}, "sites": [["Sc", "1a", 0, 0, 0], ["Sc", "2g", 0, 0, 0.2028], ["Sc", "2g", 0, 0, 0.4062], ["Rh", "1d", 0.5, 0.5, 0.5], ["Zn", "2h", 0.5, 0.5, 0.1013], ["Zn", "2h", 0.5, 0.5, 0.3034]], "relaxed_in": "r²SCAN", "starting_structure": "a calculated one from the Alexandria database"}, "ground_state": {"method": "r²SCAN", "program": "our DFT code", "energy_above_hull_meV_per_atom": 7, "magnetic_order": "none"}, "run_times": {"this_property": ["Our DFT code, r²SCAN single point with Bader charges (10 atoms, 484 k-points): 24 s on 4 vCPUs (AMD EPYC)."]}}